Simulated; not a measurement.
{"formula": "C28H20CuN6O8S2", "space_group": "P-1", "property": "refractive index and optical absorption", "method": {"name": "r²SCAN+rVV10 by independent particles, moved to HSE06's gap, without excitons, local fields, phonons or spin–orbit coupling", "program": "dft", "known_error": "We have no test on magnets, and in our tests on 54 other crystals with direct gaps over 1.2 eV, it missed the refractive index measured below the gap by 3% on average."}, "notes": ["In a magnet one shift for all transitions is crude, and those within an ion's own shell, which colour many such crystals, are missing. Local fields, which are strong in a molecule or a molecular ion, would lower the index most along its bonds, and can halve the birefringence, though they hardly changed a carbonate's.", "The onsets share the error of HSE06's gap. In our tests on nine magnetic oxides of copper, HSE06's gap was always wider than the measured one, by 1.4 eV on average.", "Coordinates of k are in the reciprocal axes of the conventional cell.", "The remaining notes are on the crystal's structure and ground state.", "Without a U, the gap in r²SCAN+rVV10 of a compound with moments on an open d shell can be several times too narrow.", "r²SCAN+rVV10 can choose the wrong magnetic order, or give one to a crystal that really has none."], "caution": "Some of these results are doubtful; see the notes after them.", "values": {"refractive_index_at_long_wavelengths": 1.82, "electronic_permittivity": 3.33, "refractive_index_at_589_nm": 1.89, "refractive_index_at_589_nm_by_polarisation": {"at 18° from b": 1.71, "at 34° from c": 1.84, "at 49° from a": 2.1}, "birefringence_at_long_wavelengths": 0.336, "birefringence_at_589_nm": 0.39, "abbe_number": null, "onset_of_direct_absorption_at_1_per_μm_eV": 2.69, "onset_above_band_gap_eV": 0.15, "onset_of_direct_absorption_at_10_per_μm_eV": 4.4, "direct_absorption_at_589_nm_per_μm": 0, "efficiency_of_an_ideal_solar_cell_0.5_μm_thick_by_direct_absorption_percent": 5.0}, "structure": {"cell": {"a": 7.233, "b": 9.105, "c": 11.326, "alpha": 89.1, "beta": 74.47, "gamma": 76.21}, "sites": [["Cu", "1a", 0, 0, 0], ["C", "2i", 0.0554, 0.7677, 0.5682], ["C", "2i", 0.0484, 0.6936, 0.8902], ["C", "2i", 0.0448, 0.4623, 0.7862], ["C", "2i", 0.0504, 0.4148, 0.1314], ["C", "2i", 0.0683, 0.8502, 0.3277], ["C", "2i", 0.0776, 0.895, 0.1989], ["C", "2i", 0.1133, 0.1236, 0.5842], ["C", "2i", 0.1151, 0.1663, 0.466], ["C", "2i", 0.235, 0.7396, 0.4786], ["C", "2i", 0.2414, 0.78, 0.359], ["C", "2i", 0.2433, 0.4466, 0.725], ["C", "2i", 0.2478, 0.6761, 0.8292], ["C", "2i", 0.2523, 0.2061, 0.9837], ["C", "2i", 0.3435, 0.5524, 0.7471], ["O", "2i", 0.0804, 0.0233, 0.8197], ["O", "2i", 0.2343, 0.8503, 0.1155], ["O", "2i", 0.3046, 0.1294, 0.2645], ["O", "2i", 0.4555, 0.1215, 0.4068], ["N", "2i", 0.07, 0.1893, 0.0275], ["N", "2i", 0.3051, 0.1373, 0.3726], ["N", "2i", 0.3948, 0.1127, 0.9007], ["H", "2i", 0.0343, 0.6188, 0.2301], ["H", "2i", 0.0469, 0.7398, 0.6623], ["H", "2i", 0.2484, 0.0684, 0.607], ["H", "2i", 0.319, 0.3509, 0.66], ["H", "2i", 0.3262, 0.7577, 0.8459], ["H", "2i", 0.3694, 0.6879, 0.5036], ["H", "2i", 0.3809, 0.7584, 0.2884], ["H", "2i", 0.3633, 0.0272, 0.8604], ["H", "2i", 0.4988, 0.5383, 0.6997], ["H", "2i", 0.4615, 0.8808, 0.1146], ["S", "2i", 0.2951, 0.3678, 0.0424]], "relaxed_in": "r²SCAN+rVV10", "starting_structure": "a measured one from the Crystallography Open Database"}, "ground_state": {"method": "r²SCAN+rVV10", "program": "dft", "energy_above_hull_meV_per_atom": 314, "magnetic_order": "ferromagnetic", "kind_of_order_is_decided_in_this_method": false}, "notes_on_the_results": {"notes": ["Every transition is moved up by 0.93 eV, which makes the least direct gap 2.59 eV, as in HSE06. The band gap in HSE06 is 2.55 eV, and without phonons nothing is absorbed between the two.", "The transition across r²SCAN+rVV10's least direct gap, at a point near k = (0.33, 0, 0.44), is forbidden or nearly so: its Kane energy 2|p|²/m is under 0.01 eV. The first transition at that point whose mean Kane energy is 1 eV or more lies 1.89 eV higher.", "Some polarisation reaches 1 per μm at 2.62 eV, but from 3.58 to 3.99 eV none does, and only at 4.33 eV do they all. The first polarisation lies nearly perpendicular to the ab plane and the last at 21° from b, 73° apart. In between, the strongest absorption falls back to 0.00 per μm, at 3.74 eV.", "Up to 10 eV, the mean ε₂, smoothed by 0.1 eV, has peaks of 2.0 at 4.5 eV, 5.6 at 5.0 eV, 6.3 at 5.7 eV and 1.5 at 8.5 eV.", "The mean index rises by 0.0677 from 656 to 486 nm, for an Abbe number of 13.1, which doesn't count, since the crystal absorbs at or near those wavelengths.", "Sunlight (AM1.5G) offers 5.6 mA/cm² above the band gap of 2.55 eV, of which a film 500 nm thick on a mirror, with no reflection at its front, absorbs 2.5. With only the radiative loss of a perfect absorber with that gap, a film's efficiency would be 5.0%.", "A weaker band lies below the main absorption, and the onset at 1 per μm may be either's.", "The remaining notes are on the crystal's structure and ground state.", "Its volume ends 5% smaller than in the measured structure from which it began. The calculation leaves out thermal and zero-point expansion.", "The magnetic order is undecided, since the lowest states are too close to rank with confidence. The spins lie 7.2 Å or more apart and hardly couple, so they would be paramagnetic at all but the lowest temperatures."]}, "run_times": {"this_property": ["HSE06 single point with band energies (65 atoms, 12 k-points, bands at 7 k-points, spin-polarised): 2.5 min on 32 vCPUs (Intel Xeon).", "r²SCAN+rVV10 single point with independent-particle optics (65 atoms, 72 k-points, 285 bands, k·p interpolation between the k-points, spin-polarised): 5.3 min on 16 vCPUs (Intel Xeon).", "r²SCAN+rVV10 single point with independent-particle optics (65 atoms, 72 k-points, 1 k-point for the optics, 86 empty bands, spin-polarised): 4.6 min on 16 vCPUs (Intel Xeon).", "Together these used 4.0 vCPU-hours."]}}